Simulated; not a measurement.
{"series": "Ions by the loss of X from IrMeX, in the gas", "what_changes": "the ligand X", "about": "These values are gathered from the members' own records, and the series may have further members that aren't given here. A pair of members is compared in the methods that have both. The methods disagree on it if two put it in opposite orders, each by more than any stated margin, and it's otherwise too close to tell if one is within that margin. Signs are counted likewise. A percentage is null where the mean size is within the margin. Agreement between methods doesn't show that they're right.", "quantities": [{"quantity": "the threshold at 0 K of dissociative attachment, with the electron on what is lost, in eV", "methods_and_checks": ["A threshold is the least energy that an electron has to bring for the parts at rest, with no barrier or resonance calculated, and a negative one means that the step gives out energy. Single points in PySCF, in a triple-zeta basis with diffuse functions (quadruple zeta for CCSD(T)), on ωB97X-D3(BJ) structures, with a shared spin–orbit shift and, unless the value is vertical, zero-point energy. A member may never have been made. Each ion has the lowest form that any start reached. Other isomers weren't searched for, and may lie lower. Thresholds of attachment aren't checked against measurements."], "members": [{"member": "e⁻ + IrMe2 → IrMe + CH3⁻ (X = Me)", "ωB97M-V": 2.55, "PBE0-D3(BJ)": 2.76, "r²SCAN-D4": 2.73, "B2GP-PLYP-D3(BJ)": 2.68, "CCSD(T)": 2.55}, {"member": "e⁻ + IrMeF → IrMe + F⁻ (X = F)", "note": "IrMeF has 1 further Ir–H contact at a bonding distance (1.93 Å). The quartet of IrMeF lies too close to its doublet to be sure of its spin.", "ωB97M-V": 0.74, "PBE0-D3(BJ)": 0.81, "r²SCAN-D4": 0.93, "B2GP-PLYP-D3(BJ)": 0.64, "CCSD(T)": 0.72}, {"member": "e⁻ + IrMeCl → IrMe + Cl⁻ (X = Cl)", "note": "The quartet of IrMeCl lies too close to its doublet to be sure of its spin.", "ωB97M-V": -0.23, "PBE0-D3(BJ)": -0.11, "r²SCAN-D4": -0.11, "B2GP-PLYP-D3(BJ)": -0.22, "CCSD(T)": -0.25}], "agreement": {"margin": 0.05, "all methods": {"on_each_member's_sign": {"agree": 3, "disagree": 0}, "on_each_pair's_order": {"agree": 3, "disagree": 0}}, "PBE0-D3(BJ) against ωB97M-V": {"on_each_member's_sign": {"agree": 3, "disagree": 0}, "on_each_pair's_order": {"agree": 3, "disagree": 0}, "mean_difference": 0.133, "mean_absolute_difference_as_percent_of_the_mean_size": 11.4, "mean_absolute_difference_in_changes_between_members_as_percent_of_their_mean_size": 5.0}, "r²SCAN-D4 against ωB97M-V": {"on_each_member's_sign": {"agree": 3, "disagree": 0}, "on_each_pair's_order": {"agree": 3, "disagree": 0}, "mean_difference": 0.163, "mean_absolute_difference_as_percent_of_the_mean_size": 13.9, "mean_absolute_difference_in_changes_between_members_as_percent_of_their_mean_size": 2.5}, "B2GP-PLYP-D3(BJ) against ωB97M-V": {"on_each_member's_sign": {"agree": 3, "disagree": 0}, "on_each_pair's_order": {"agree": 3, "disagree": 0}, "mean_difference": 0.0133, "mean_absolute_difference_as_percent_of_the_mean_size": 6.8, "mean_absolute_difference_in_changes_between_members_as_percent_of_their_mean_size": 8.3}, "CCSD(T) against ωB97M-V": {"on_each_member's_sign": {"agree": 3, "disagree": 0}, "on_each_pair's_order": {"agree": 3, "disagree": 0}, "mean_difference": -0.0133, "mean_absolute_difference_as_percent_of_the_mean_size": 1.1, "mean_absolute_difference_in_changes_between_members_as_percent_of_their_mean_size": 0.7}}}, {"quantity": "the threshold at 0 K of dissociative ionisation, in eV", "methods_and_checks": ["A threshold is the least energy that an electron has to bring for the parts at rest, with no barrier or resonance calculated, and a negative one means that the step gives out energy. Single points in PySCF, in a triple-zeta basis with diffuse functions (quadruple zeta for CCSD(T)), on ωB97X-D3(BJ) structures, with a shared spin–orbit shift and, unless the value is vertical, zero-point energy. A member may never have been made. Each ion has the lowest form that any start reached. Other isomers weren't searched for, and may lie lower. The check that follows covers only the members that are marked as within it. On 16 measured thresholds of dissociative ionisation (of halomethanes, three hydrides and three carbonyls), ωB97M-V is off by a mean of 0.25 eV (2.1%), which passes the limit of 3% that was set beforehand, as do its trends."], "members": [{"member": "e⁻ + IrMe2 → IrMe⁺ + CH3 + 2 e⁻ (X = Me)", "ωB97M-V": 10.9, "PBE0-D3(BJ)": 10.9, "r²SCAN-D4": 10.9, "B2GP-PLYP-D3(BJ)": 10.97, "CCSD(T)": 10.94}, {"member": "e⁻ + IrMeF → IrMe⁺ + F + 2 e⁻ (X = F)", "note": "IrMeF has 1 further Ir–H contact at a bonding distance (1.93 Å). The quartet of IrMeF lies too close to its doublet to be sure of its spin.", "ωB97M-V": 12.37, "PBE0-D3(BJ)": 12.24, "r²SCAN-D4": 12.52, "B2GP-PLYP-D3(BJ)": 12.34, "CCSD(T)": 12.39}, {"member": "e⁻ + IrMeCl → IrMe⁺ + Cl + 2 e⁻ (X = Cl)", "note": "The quartet of IrMeCl lies too close to its doublet to be sure of its spin.", "ωB97M-V": 11.65, "PBE0-D3(BJ)": 11.62, "r²SCAN-D4": 11.76, "B2GP-PLYP-D3(BJ)": 11.63, "CCSD(T)": 11.6}], "agreement": {"margin": 0.05, "all methods": {"on_each_member's_sign": {"agree": 3, "disagree": 0}, "on_each_pair's_order": {"agree": 3, "disagree": 0}}, "PBE0-D3(BJ) against ωB97M-V": {"on_each_member's_sign": {"agree": 3, "disagree": 0}, "on_each_pair's_order": {"agree": 3, "disagree": 0}, "mean_difference": -0.0533, "mean_absolute_difference_as_percent_of_the_mean_size": 0.5, "mean_absolute_difference_in_changes_between_members_as_percent_of_their_mean_size": 8.8}, "r²SCAN-D4 against ωB97M-V": {"on_each_member's_sign": {"agree": 3, "disagree": 0}, "on_each_pair's_order": {"agree": 3, "disagree": 0}, "mean_difference": 0.0867, "mean_absolute_difference_as_percent_of_the_mean_size": 0.7, "mean_absolute_difference_in_changes_between_members_as_percent_of_their_mean_size": 10.2}, "B2GP-PLYP-D3(BJ) against ωB97M-V": {"on_each_member's_sign": {"agree": 3, "disagree": 0}, "on_each_pair's_order": {"agree": 3, "disagree": 0}, "mean_difference": 0.00667, "mean_absolute_difference_as_percent_of_the_mean_size": 0.3, "mean_absolute_difference_in_changes_between_members_as_percent_of_their_mean_size": 6.8}, "CCSD(T) against ωB97M-V": {"on_each_member's_sign": {"agree": 3, "disagree": 0}, "on_each_pair's_order": {"agree": 3, "disagree": 0}, "mean_difference": 0.00333, "mean_absolute_difference_as_percent_of_the_mean_size": 0.3, "mean_absolute_difference_in_changes_between_members_as_percent_of_their_mean_size": 6.1}}}, {"quantity": "the threshold at 0 K of dissociative attachment, with the electron on what remains, in eV", "methods_and_checks": ["A threshold is the least energy that an electron has to bring for the parts at rest, with no barrier or resonance calculated, and a negative one means that the step gives out energy. Single points in PySCF, in a triple-zeta basis with diffuse functions (quadruple zeta for CCSD(T)), on ωB97X-D3(BJ) structures, with a shared spin–orbit shift and, unless the value is vertical, zero-point energy. A member may never have been made. Each ion has the lowest form that any start reached. Other isomers weren't searched for, and may lie lower. Thresholds of attachment aren't checked against measurements."], "members": [{"member": "e⁻ + IrMe2 → IrMe⁻ + CH3 (X = Me)", "note": "In the reference determinant of B2GP-PLYP-D3(BJ), IrMe⁻ is a mixture of spins (⟨S²⟩ is 0.98, against 0.75 for a pure doublet), which makes B2GP-PLYP-D3(BJ) less sure.", "ωB97M-V": 1.63, "PBE0-D3(BJ)": 1.61, "r²SCAN-D4": 1.51, "B2GP-PLYP-D3(BJ)": 1.6, "CCSD(T)": 1.39}, {"member": "e⁻ + IrMeF → IrMe⁻ + F (X = F)", "note": "IrMeF has 1 further Ir–H contact at a bonding distance (1.93 Å). The quartet of IrMeF lies too close to its doublet to be sure of its spin. In the reference determinant of B2GP-PLYP-D3(BJ), IrMe⁻ is a mixture of spins (⟨S²⟩ is 0.98, against 0.75 for a pure doublet), which makes B2GP-PLYP-D3(BJ) less sure.", "ωB97M-V": 3.1, "PBE0-D3(BJ)": 2.96, "r²SCAN-D4": 3.12, "B2GP-PLYP-D3(BJ)": 2.96, "CCSD(T)": 2.85}, {"member": "e⁻ + IrMeCl → IrMe⁻ + Cl (X = Cl)", "note": "The quartet of IrMeCl lies too close to its doublet to be sure of its spin. In the reference determinant of B2GP-PLYP-D3(BJ), IrMe⁻ is a mixture of spins (⟨S²⟩ is 0.98, against 0.75 for a pure doublet), which makes B2GP-PLYP-D3(BJ) less sure.", "ωB97M-V": 2.39, "PBE0-D3(BJ)": 2.33, "r²SCAN-D4": 2.36, "B2GP-PLYP-D3(BJ)": 2.25, "CCSD(T)": 2.06}], "agreement": {"margin": 0.05, "all methods": {"on_each_member's_sign": {"agree": 3, "disagree": 0}, "on_each_pair's_order": {"agree": 3, "disagree": 0}}, "PBE0-D3(BJ) against ωB97M-V": {"on_each_member's_sign": {"agree": 3, "disagree": 0}, "on_each_pair's_order": {"agree": 3, "disagree": 0}, "mean_difference": -0.0733, "mean_absolute_difference_as_percent_of_the_mean_size": 3.1, "mean_absolute_difference_in_changes_between_members_as_percent_of_their_mean_size": 8.2}, "r²SCAN-D4 against ωB97M-V": {"on_each_member's_sign": {"agree": 3, "disagree": 0}, "on_each_pair's_order": {"agree": 3, "disagree": 0}, "mean_difference": -0.0433, "mean_absolute_difference_as_percent_of_the_mean_size": 2.4, "mean_absolute_difference_in_changes_between_members_as_percent_of_their_mean_size": 9.5}, "B2GP-PLYP-D3(BJ) against ωB97M-V": {"on_each_member's_sign": {"agree": 3, "disagree": 0}, "on_each_pair's_order": {"agree": 3, "disagree": 0}, "mean_difference": -0.103, "mean_absolute_difference_as_percent_of_the_mean_size": 4.4, "mean_absolute_difference_in_changes_between_members_as_percent_of_their_mean_size": 7.5}, "CCSD(T) against ωB97M-V": {"on_each_member's_sign": {"agree": 3, "disagree": 0}, "on_each_pair's_order": {"agree": 3, "disagree": 0}, "mean_difference": -0.273, "mean_absolute_difference_as_percent_of_the_mean_size": 11.5, "mean_absolute_difference_in_changes_between_members_as_percent_of_their_mean_size": 6.1}}}]}